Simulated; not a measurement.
{"property": "core-level binding energies and their shifts (XPS)", "surface": "bare β-Ga₂O₃(010)", "species": "Si2Cl6 (hexachlorodisilane), after a reaction on the surface. It is split into Cl4Si2 (bonded to the surface's O) and 2 × Cl (bonded to the surface's Ga). Within the adsorbate 2 Si–Cl bonds opened. Within the slab 3 Ga–O bonds opened and 1 Ga–O bond formed.", "structure_from": "r²SCAN+rVV10 in our DFT code relaxed it, after a search with a learned potential. That search was for the whole adsorbate and met this product on the way, so other products may lie lower, and the barrier to it wasn't calculated. In that functional it lies at -5.37 eV from the clean slab and the free adsorbate.", "series": ["Core levels of the products of the adsorption of Si2Cl6 on bare oxides, changing the oxide", "Core levels of the products of the adsorption of Si2Cl6 on β-Ga₂O₃(010), changing how the surface is ended"], "slab": "The slab was cut from the bulk crystal, with 6 planes, of which the lowest 2 are held. Its back is bare and relaxed. Here its cell has 48 Ga, 72 O, 2 Si and 6 Cl in all, on 1.37 nm², which makes 0.73 of the added species per nm². The clean face is metastable, as a rearranged form of a slab of 120 atoms lies about 1.2 eV lower in r²SCAN+rVV10.", "definition": "A binding energy is the energy that takes one electron out of that atom's core shell, with the other electrons relaxed and the nuclei held, as in the main line of an X-ray photoelectron spectrum (XPS). It counts from the clean face's vacuum level, with the substrate's own lines held where they are on the clean face, as spectra are aligned in practice. A measured spectrum counts from the sample's Fermi level, and so lies several eV lower, so it's the distances between the lines here, the substrate's included, that compare with one. A shift is this line less the other, so that a positive one is a higher binding energy. Its initial-state part is the change in the depth of the shell's Kohn–Sham level without a hole, and its final-state part is the rest, which is negative where the hole is better screened. Satellites, multiplets and vibrations are left out.", "method": "Plane-wave PAW DFT in VASP 6.6.1, in r²SCAN, HSE06 and PBEsol, all on that one structure, with a cutoff of 450 eV, real-space projectors, Gaussian smearing of 0.05 eV, the Γ point, and the Coulomb kernel cut off across the vacuum. The PAW files are Ga_d, O, Si_GW and Cl_GW. Each energy is the difference of two self-consistent total energies, with and without the hole (ΔSCF). The hole is spherical and has no spin, and the rest of the core is frozen. The runs have no spin. The electron leaves the slab. Our own classical correction turns the thin slab, with a hole in every cell, into a thick solid with one hole. It treats the hole as a charge in a layered dielectric (after Komsa and Pasquarello, Phys. Rev. Lett. 110, 095505, 2013), whose permittivity is the slab's own answer to a field in r²SCAN. With a hole the bands' fillings are held, with few or no empty bands, so VASP's warnings of too few bands and of their order are expected. The energy is minimised until a step gains under 3 meV, or for at most 16 steps (twice, if those still gain over 30), in PBEsol from the ground state's orbitals, and then in each other functional from the last one's. That aims at the state which grows out of the ground state, though where the hole pulls an empty level down, electrons can drift into it. Charges are Bader's, from critic2, and count the hole's own. They're only a rough guide to a shift, since a hole makes its atom's basin swell, and the border between two atoms of one element moves easily. So a species' gain of Bader electrons overstates what the hole draws from the slab, most of all where its atom is bonded to the surface. A bond here is a distance within about 0.4 Å of the sum of two covalent radii.", "scale": "The calculation gives only differences, so each functional is made to match one measured line of each element, which no shift depends on: Si 2p3/2 at 107.1 eV in SiH4 gas (our estimate from the 107.3 eV that Ozaki et al., 2016 give for Si 2p, which we take for the doublet's centre); Cl 2p3/2 at 207.39 eV in HCl gas (as given by Beach, 1985); Ga 2p3/2 at 1116.4 eV from the Fermi level in gallium (as given by the X-Ray Data Booklet), with HSE06 made to match r²SCAN on GaMe3 gas instead; O 1s at 539.9 eV in H2O gas (as given by Ozaki et al., 2016). ", "known_errors": "Our lab check was on OH, water and small molecules on oxides, half of them on TiO₂. r²SCAN missed 14 measured shifts between two lines of one element in one sample by 0.30 eV on average, or 11% of their mean size (HSE06 by 0.31 eV and PBEsol by 0.29 eV), and by 1.1 at most, and had the right sign in 14 of the 14 of 0.2 eV or more. It missed 4 distances between lines of unlike elements by 0.34 eV on average, or 0.16% (HSE06 by 0.26 eV and PBEsol by 0.53 eV), and by 0.5 at most. That met our own marks. It had no case like this one, with such a species on this sort of substrate, so these values' errors may be larger. The scale of Ga is set in a metallic crystal, and carries over to other materials less well. On such scales r²SCAN's binding energies of gases were off from measurements by -0.1 to +0.1 eV for Sn, -1.2 to -0.3 eV for Ti, -1.1 to -0.3 eV for Cr, +0.3 to +0.4 eV for Fe and +0.2 to +0.9 eV for Co (at most 0.3%), and no other element was tested. A distance between such a line and another element's has that error too, and shifts between like compounds should be surer. On the molecules by which we chose the PAW files, r²SCAN's shifts differed on average from those of all-electron PySCF, whose whole core relaxes, by 0.18 eV for Si (7%; 6 molecules; 0.11 eV in the final-state part alone), 0.09 eV for Cl (3%; 7 molecules; 0.03 eV in the final-state part alone), 0.04 eV for Ga (2%; 4 molecules; 0.29 eV in the final-state part alone) and 0.03 eV for O (2%; 8 molecules; 0.05 eV in the final-state part alone). In tests on a few insulators and semiconductors, a line moved by 0.03 eV on average and 0.16 at most with the holes twice as far apart, at the same coverage (21 holes, in PBEsol); by 0.03 eV on average and 0.10 at most with a thicker slab (9 holes, in PBEsol); by 0.01 eV on average and 0.08 at most with a finer k-mesh (15 holes, in PBEsol); by 0.03 eV on average and 0.13 at most with a cutoff of 600 eV and exact projectors (9 holes, in r²SCAN). Between our thin slabs of one compound, the distance of the substrate's own lines from each other varies by up to about 0.4 eV (0.7 in SrTiO₃). No shift of a surface species from a free molecule was checked against measurements, and such a one also has the error of the face's vacuum level. The lines are for this coverage, and include the field of the species in the other cells. In three PBEsol tests outside metals, a quarter of the coverage moved a line by 0.14 to 0.37 eV, or 14 to 27% of the species' change to the vacuum level. A line also depends on its structure: bonds 0.02 Å shorter moved one molecule's Hf 4f by 0.22 eV.", "substrate": {"about": "Its own lines are of a hole on one atom near the clean slab's middle, which is only 4 Å under its outermost atoms, moved by their initial-state shifts to the mean of that element's atoms there.", "binding_energy_eV": {"Ga 2p3/2": {"r²SCAN": 1123.11, "HSE06": 1123.21, "PBEsol": 1122.89}, "O 1s": {"r²SCAN": 536.34, "HSE06": 536.29, "PBEsol": 536.42}}, "standard_deviation_of_those_atoms'_levels_in_r²SCAN_eV": {"Ga": 0.11, "O": 0.21}, "electronic_permittivity_in_the_slab's_middle_in_r²SCAN": 3.9, "change_of_the_vacuum_level_from_the_clean_face's_in_r²SCAN_eV": 0.38}, "lines": [{"line": "Si 2p3/2", "atom": "Si1", "which_is": "Si in Cl4Si2, bonded to 2 Cl and Si, and to O of the surface", "atoms_like_it_with_itself": 1, "bond_lengths_ang": {"Cl": [2.04, 2.04], "Si": [2.36], "surface O": [1.6]}, "height_over_the_clean_face's_outermost_heavy_atom_ang": 2.5, "binding_energy_eV": {"r²SCAN": 107.47, "HSE06": 107.56, "PBEsol": 107.38}, "shifts": [{"from": "free Si2Cl6's Si bonded to 3 Cl and Si", "eV": {"r²SCAN": -1.71, "HSE06": -1.74, "PBEsol": -1.67}, "initial-state_part_in_r²SCAN_eV": -0.93, "final-state_part_in_r²SCAN_eV": -0.78}], "in_r²SCAN": {"bader_charge_without_and_with_the_hole_e": [2.56, 1.73], "species'_gain_of_bader_electrons_with_the_hole": 0.33, "correction_for_the_hole's_images_already_included_eV": 2.61}}, {"line": "Si 2p3/2", "atom": "Si2", "which_is": "Si in Cl4Si2, bonded to 2 Cl and Si, and to O of the surface", "atoms_like_it_with_itself": 1, "bond_lengths_ang": {"Cl": [2.05, 2.09], "Si": [2.36], "surface O": [1.64]}, "height_over_the_clean_face's_outermost_heavy_atom_ang": 2.0, "binding_energy_eV": {"r²SCAN": 107.75, "HSE06": 107.84, "PBEsol": 107.62}, "shifts": [{"from": "free Si2Cl6's Si bonded to 3 Cl and Si", "eV": {"r²SCAN": -1.44, "HSE06": -1.46, "PBEsol": -1.43}, "initial-state_part_in_r²SCAN_eV": -0.54, "final-state_part_in_r²SCAN_eV": -0.9}], "in_r²SCAN": {"bader_charge_without_and_with_the_hole_e": [1.97, 1.61], "species'_gain_of_bader_electrons_with_the_hole": 0.33, "correction_for_the_hole's_images_already_included_eV": 2.55}}, {"line": "Cl 2p3/2", "atom": "Cl3", "which_is": "Cl, bonded to 2 Ga of the surface", "atoms_like_it_with_itself": 2, "bond_lengths_ang": {"surface Ga": [2.31, 2.32]}, "height_over_the_clean_face's_outermost_heavy_atom_ang": 1.6, "binding_energy_eV": {"r²SCAN": 205.28, "HSE06": 205.29, "PBEsol": 205.26}, "shifts": [{"from": "free Si2Cl6's Cl bonded to Si", "eV": {"r²SCAN": -1.17, "HSE06": -1.17, "PBEsol": -1.16}, "initial-state_part_in_r²SCAN_eV": 0.22, "final-state_part_in_r²SCAN_eV": -1.39}], "in_r²SCAN": {"bader_charge_without_and_with_the_hole_e": [-0.54, 0.09], "species'_gain_of_bader_electrons_with_the_hole": 0.3, "range_of_the_like_atoms'_initial-state_shifts_from_this_one_eV": [0.0, 0.18], "correction_for_the_hole's_images_already_included_eV": 2.39}}, {"line": "Cl 2p3/2", "atom": "Cl4", "which_is": "Cl in Cl4Si2, bonded to Si", "atoms_like_it_with_itself": 4, "bond_lengths_ang": {"Si": [2.04]}, "height_over_the_clean_face's_outermost_heavy_atom_ang": 4.1, "binding_energy_eV": {"r²SCAN": 204.99, "HSE06": 204.98, "PBEsol": 205.01}, "shifts": [{"from": "free Si2Cl6's Cl bonded to Si", "eV": {"r²SCAN": -1.47, "HSE06": -1.48, "PBEsol": -1.41}, "initial-state_part_in_r²SCAN_eV": -0.66, "final-state_part_in_r²SCAN_eV": -0.81}], "in_r²SCAN": {"bader_charge_without_and_with_the_hole_e": [-0.74, 0.03], "species'_gain_of_bader_electrons_with_the_hole": 0.19, "range_of_the_like_atoms'_initial-state_shifts_from_this_one_eV": [-0.09, 0.56], "correction_for_the_hole's_images_already_included_eV": 2.74}}, {"line": "Ga 2p3/2", "atom": "Ga5", "which_is": "surface Ga bonded to 3 O, and to Cl of the species", "atoms_like_it_with_itself": 4, "bond_lengths_ang": {"O": [1.76, 1.84, 1.89], "species Cl": [2.35]}, "height_over_the_clean_face's_outermost_heavy_atom_ang": -0.1, "binding_energy_eV": {"r²SCAN": 1123.43, "HSE06": 1123.53, "PBEsol": 1123.23}, "shifts": [{"from": "the substrate's own line", "eV": {"r²SCAN": 0.32, "HSE06": 0.32, "PBEsol": 0.33}, "initial-state_part_in_r²SCAN_eV": 0.4, "final-state_part_in_r²SCAN_eV": -0.08}], "in_r²SCAN": {"bader_charge_without_and_with_the_hole_e": [1.84, 2.19], "range_of_the_like_atoms'_initial-state_shifts_from_this_one_eV": [-0.08, 0.35], "correction_for_the_hole's_images_already_included_eV": 2.28}}, {"line": "O 1s", "atom": "O6", "which_is": "surface O bonded to Ga, and to Si of the species", "atoms_like_it_with_itself": 1, "bond_lengths_ang": {"Ga": [1.79], "species Si": [1.6]}, "height_over_the_clean_face's_outermost_heavy_atom_ang": 1.2, "binding_energy_eV": {"r²SCAN": 536.51, "HSE06": 536.47, "PBEsol": 536.6}, "shifts": [{"from": "the substrate's own line", "eV": {"r²SCAN": 0.17, "HSE06": 0.18, "PBEsol": 0.17}, "initial-state_part_in_r²SCAN_eV": -0.3, "final-state_part_in_r²SCAN_eV": 0.47}], "in_r²SCAN": {"bader_charge_without_and_with_the_hole_e": [-1.45, -0.84], "correction_for_the_hole's_images_already_included_eV": 2.48}}, {"line": "O 1s", "atom": "O7", "which_is": "surface O bonded to Ga, and to Si of the species", "atoms_like_it_with_itself": 1, "bond_lengths_ang": {"Ga": [1.85], "species Si": [1.64]}, "height_over_the_clean_face's_outermost_heavy_atom_ang": 0.5, "binding_energy_eV": {"r²SCAN": 537.15, "HSE06": 537.11, "PBEsol": 537.16}, "shifts": [{"from": "the substrate's own line", "eV": {"r²SCAN": 0.81, "HSE06": 0.82, "PBEsol": 0.73}, "initial-state_part_in_r²SCAN_eV": 0.63, "final-state_part_in_r²SCAN_eV": 0.18}], "in_r²SCAN": {"bader_charge_without_and_with_the_hole_e": [-1.47, -0.88], "correction_for_the_hole's_images_already_included_eV": 2.42}}, {"line": "Ga 2p3/2", "atom": "Ga8", "which_is": "surface Ga bonded to 4 O", "atoms_like_it_with_itself": 1, "bond_lengths_ang": {"O": [1.85, 1.85, 1.86, 2.0]}, "height_over_the_clean_face's_outermost_heavy_atom_ang": -1.8, "binding_energy_eV": {"r²SCAN": 1123.98, "HSE06": 1124.14, "PBEsol": 1123.7}, "shifts": [{"from": "the substrate's own line", "eV": {"r²SCAN": 0.87, "HSE06": 0.93, "PBEsol": 0.8}, "initial-state_part_in_r²SCAN_eV": 1.0, "final-state_part_in_r²SCAN_eV": -0.13}], "in_r²SCAN": {"bader_charge_without_and_with_the_hole_e": [1.92, 2.26], "correction_for_the_hole's_images_already_included_eV": 2.19}}, {"line": "O 1s", "atom": "O9", "which_is": "surface O bonded to 3 Ga", "atoms_like_it_with_itself": 1, "bond_lengths_ang": {"Ga": [1.83, 1.92, 2.08]}, "height_over_the_clean_face's_outermost_heavy_atom_ang": 0.0, "binding_energy_eV": {"r²SCAN": 536.46, "HSE06": 536.43, "PBEsol": 536.54}, "shifts": [{"from": "the substrate's own line", "eV": {"r²SCAN": 0.12, "HSE06": 0.14, "PBEsol": 0.11}, "initial-state_part_in_r²SCAN_eV": 0.25, "final-state_part_in_r²SCAN_eV": -0.13}], "in_r²SCAN": {"bader_charge_without_and_with_the_hole_e": [-1.25, -0.77], "correction_for_the_hole's_images_already_included_eV": 2.28}}], "agreement_of_the_functionals": {"shifts_whose_sign_they_agree_on": 9, "shifts_whose_sign_they_disagree_on": 0, "their_mean_span": "0.05 eV, or 5% of the shifts' mean size"}, "clean_face's_top_atoms'_binding_energies_in_r²SCAN_eV": ["O bonded to 2 Ga, 0.0 Å deep: 535.48", "Ga bonded to 3 O, 0.4 Å deep: 1123.61", "O bonded to 3 Ga, 0.0 Å deep: 536.66", "Ga bonded to 4 O, 0.4 Å deep: 1123.31", "Ga bonded to 6 O, 1.5 Å deep: 1123.10", "O bonded to 4 Ga, 1.7 Å deep: 536.50", "Ga bonded to 4 O, 1.5 Å deep: 1122.93", "O bonded to 3 Ga, 1.7 Å deep: 536.18"], "structure": {"about": "In Å, with z along the outward normal. The atoms with lines are numbered, and the rest of the species and the slab's nearest atoms follow.", "cell_ang": [[11.595, 0.0, 0.0], [-2.913, 11.854, 0.0], [0.0, 0.0, 22.0]], "atoms": ["Si1 0.00 0.00 0.00", "Si2 2.08 1.00 -0.52", "Cl3 5.21 3.44 -0.90", "Cl4 -0.83 1.00 1.57", "Ga5 0.52 4.52 -2.59", "O6 -0.99 0.05 -1.26", "O7 2.26 1.74 -1.97", "Ga8 0.82 1.51 -4.25", "O9 8.10 4.79 -2.46", "Cl 3.57 -0.47 -0.44", "Cl 2.52 2.35 0.96", "Cl -0.76 3.15 -1.17", "Cl 0.41 -1.90 0.62", "O 2.12 5.24 -2.46", "Ga -0.87 -0.97 -2.73", "Ga 6.30 4.55 -2.62", "O -0.90 5.69 -2.68", "O 2.04 1.46 -5.64", "O 0.64 3.34 -4.06", "Ga 3.91 2.39 -2.49", "O 0.69 -0.26 -3.70", "Ga -2.69 3.04 -2.47", "O -0.64 1.29 -5.60", "Ga 9.27 5.32 -4.09", "O -1.99 3.44 -4.14", "O 6.32 3.43 -4.10", "Ga 4.98 -0.69 -2.89", "Ga 0.79 1.49 -7.12", "O 4.92 5.73 -2.64", "O 5.18 1.13 -2.70", "O 3.61 3.36 -4.01", "Ga 0.64 4.41 -5.65", "O -0.65 -2.71 -2.57", "O -2.04 -0.60 -4.15", "Ga 3.29 5.31 -3.89", "O 8.05 5.28 -5.59", "O -3.65 1.58 -2.55"]}, "run_times": ["the ground state of a slab in VASP, in PBEsol and then r²SCAN and then HSE06, with its answer to a field (128 atoms): 3,390 s on 16 vCPUs (AMD EPYC).", "a core hole of a slab in VASP, in PBEsol and then r²SCAN and then HSE06, 9 runs (128 atoms): 1,547 to 2,729 s each on 16 vCPUs (AMD EPYC, Intel Xeon)."]}